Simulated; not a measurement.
{"formula": "Co(O2)F2", "space_group": "P2/c", "property": "band gap and magnetic moments under pressure", "method": {"name": "r²SCAN+U+rVV10 (U = 2.3 eV on Co), from cells of slightly less and more volume with the shape and atoms relaxed, at 0 K", "program": "dft", "known_error": "In our tests of r²SCAN on nine mostly stiff crystals without moments, the gap's dE/d ln V was on average 1.0 eV from the measured one and its dE/dP 7 meV per GPa, though a soft crystal's error per GPa can be many times that, and those tests say nothing of a magnet's slopes."}, "notes": ["Its molecules, chains or layers are only weakly bound to one another, so the modulus, and any slope per GPa, is rough.", "The remaining notes are on the crystal's structure and ground state.", "In our tests on oxides, the gap in r²SCAN with a U missed measured ones by 0.5 eV on average, and was about as often too wide as too narrow.", "r²SCAN+U+rVV10 can choose the wrong magnetic order, or give one to a crystal that really has none."], "caution": "Some of these results are doubtful; see the notes after them.", "structure": {"cell": {"a": 7.969, "b": 3.131, "c": 5.445, "beta": 90.74}, "sites": [["Co", "2e", 0, 0.2495, 0.25], ["O", "4g", 0.4243, 0.1904, 0.2483], ["F", "4g", 0.1196, 0.2508, 0.9191]], "relaxed_in": "r²SCAN+U+rVV10 (U = 2.3 eV on Co)", "starting_structure": "a calculated one from the Alexandria database"}, "values": {"gap_slope_with_pressure_meV_per_GPa": -36.0, "gap_slope_with_log_volume_eV": 0.7, "least_direct_gap_slope_with_log_volume_eV": 0.68, "log_moment_slope_with_log_volume": 0.01, "hydrostatic_bulk_modulus_GPa": 19.4}, "ground_state": {"method": "r²SCAN+U+rVV10", "program": "dft", "energy_above_hull_meV_per_atom": 8, "band_gap_eV": 2.95, "magnetic_order": "ferrimagnetic", "kind_of_order_is_decided_in_this_method": false}, "notes_on_the_results": {"notes": ["With 2% less and more volume (steps of 0.02 in ln V), and the shape and atoms relaxed, in the same magnetic order, the pressure changes by +0.43 and −0.35 GPa, which is a bulk modulus of 19.4 GPa. Each 1% of volume changes a by 0.76%, b by 0.12% and c by 0.11%, and the angles too.", "The r²SCAN+U+rVV10 gap changes by −14 meV when squeezed and by +14 meV when stretched, so dE/d ln V is 0.70 eV and dE/dP is −36.0 meV per GPa.", "The least direct gap changes by −14 meV when squeezed and by +13 meV when stretched, so its dE/d ln V is 0.68 eV and its dE/dP is −34.8 meV per GPa.", "The integral of the spin density's size, which is 1.01 μB per atom, changes by −0.01% when squeezed and by +0.01% when stretched, so d ln m/d ln V is 0.01. The net moment doesn't change.", "A slope of under 1 eV in the volume is within the method's error, so even its sign is unsure.", "The remaining notes are on the crystal's structure and ground state.", "The crystal's relaxation began in space group P-1 with 5 atoms in the primitive cell, and didn't keep that symmetry.", "The crystal holds O₂ or O₃ units that are hardly reduced. They gain from oxygen's fitted energy without having reacted, so it looks more stable than it is.", "The magnetic order is undecided, since the orders that were compared may have ended in different structures or states."]}, "run_times": {"this_property": ["r²SCAN+U+rVV10 relaxation in a fixed cell, 11 runs (20 atoms, 140 k-points, spin-polarised): from 61 s (3 steps) to 5.4 min (4 steps) on 16 vCPUs (Intel Xeon), summing to 28 min.", "r²SCAN+U+rVV10 single point with band energies, 3 runs (20 atoms, 140 k-points, bands at 88 k-points, spin-polarised): 42 to 85 s each on 16 vCPUs (Intel Xeon), summing to 3.0 min.", "Together these used 8.4 vCPU-hours."]}}